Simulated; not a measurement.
{"molecule": "Ir(CO)4", "what": "The cross section and rate for the ionisation of tetracarbonyliridium by electrons, with its polarisability, in the gas", "formula": "C4IrO4", "ligands": {"CO": "carbonyl"}, "about": "Each species is calculated as one molecule in vacuum, in its lowest form found. Molecules are chosen to fill series, and some have never been made.", "series": ["The ions of M(CO)4, in the gas", "The ions of Ir(CO)ₙ, in the gas"], "method": {"structure": "The lowest form found of the neutral, a doublet, from starts that the learned potential OrbMol-v2 proposed. It was relaxed in ωB97X-D3(BJ), in PySCF.", "cross_section": "The binary-encounter-Bethe (BEB) model of Kim and Rudd (Phys. Rev. A 50, 3954), a formula with no fitted constant, on the binding and kinetic energies of Hartree–Fock orbitals from PySCF 2.15.1. Those are in def2-TZVP. The level with the largest share (99%) of the orbital that ωB97X-D3(BJ)'s ion lacks is moved to ωB97M-V's vertical ionisation energy, as is any that lies above that, and the others keep Hartree–Fock's energies, which are often too deep. The rates depend strongly on those levels, so they're rougher than the peak. It's the total over all the ions that a collision gives, but leaves out excitation followed by autoionisation. Orbitals of like energies are listed together. Atoms beyond Ne have that basis uncontracted, and SBKJC core potentials, after Huo and Kim (Chem. Phys. Lett. 319, 576). Ionisation from those cores is left out.", "on_G₀W₀'s_levels": "The same sum, on ωB97X-D3(BJ)'s orbitals in that basis, with their binding energies from PySCF's G₀W₀ (density-fitted, by analytic continuation), and with no level moved. Each estimates a band of the photoelectron spectrum, without spin–orbit coupling, though beyond about 20 eV a real band often breaks up into satellites. Levels that DFT puts deeper than 40 eV only keep DFT's energies, and are marked so. A level's make-up is Löwdin's, in the free atoms' orbitals. Each spin has levels of its own, which only roughly stand for the ion's multiplets.", "dipole_and_polarisability": "ωB97M-V without its VV10 term, in PySCF, with all electrons in x2c-TZVPPall and diffuse functions. The polarisability is the electronic part alone, from the dipole in small static fields."}, "checks_against_measurements": ["On 1 measured peak cross section of a transition metal's compound, BEB on Hartree–Fock's levels is off by 0.30 Å² (2.0%), but that is too few to judge. BEB on G₀W₀'s levels is off by 9.7%.", "The rates, and the cross sections away from the peak, aren't checked.", "On 23 measured first photoelectron bands of transition metals' compounds (mostly closed shells), G₀W₀ is off by a mean of 0.25 eV (2.6%) and at most 0.7 eV, which passes the limit of 5% that was set beforehand. Their deeper levels aren't checked.", "On 16 measured polarisabilities (of hydrides, halides, three metallocenes and OsO4), ωB97M-V is off by a mean of 0.31 Å³ (3.6%), which passes the limit of 6% that was set beforehand, as do its trends. It had no case like this one, so this counts as unchecked."], "vertical_ionisation_energy_eV": {"ωB97M-V": 7.21, "PBE0-D3(BJ)": 7.41, "r²SCAN-D4": 7.51, "B2GP-PLYP-D3(BJ)": 7.25}, "Hartree–Fock_orbitals_[binding_eV,kinetic_eV,electrons]": [[7.2, 34.3, 1, "moved to the ionisation energy"], [11.2, 52.5, 6], [12.9, 56.9, 2], [17.4, 53.6, 7], [17.7, 52.0, 3], [18.1, 51.5, 5], [18.5, 47.6, 2], [18.5, 53.0, 3], [19.6, 54.8, 2], [20.3, 59.2, 2], [22.3, 69.0, 5], [22.7, 65.4, 1], [23.7, 51.7, 2], [41.5, 77.7, 8], [67.8, 59.9, 6], [115.2, 45.7, 2], [310.4, 436.2, 8], [562.5, 794.4, 8]], "BEB_cross_section_Å²": {"8 eV": 0.109, "10 eV": 0.388, "12 eV": 0.816, "15 eV": 1.88, "20 eV": 3.89, "30 eV": 8.52, "50 eV": 13.0, "70 eV": 14.6, "100 eV": 14.9, "200 eV": 12.8, "500 eV": 7.98, "1000 eV": 4.97}, "its_peak": {"eV": 92, "Å²": 14.9}, "BEB_rate_coefficient_for_Maxwellian_electrons_m³_per_s": {"kT = 2 eV": {"value": 5.1e-16, "with_the_methods'_highest_and_lowest_ionisation_energies": [4.4e-16, 5.1e-16]}, "kT = 3 eV": {"value": 3e-15, "with_the_methods'_highest_and_lowest_ionisation_energies": [2.7e-15, 3e-15]}, "kT = 5 eV": {"value": 1.7e-14, "with_the_methods'_highest_and_lowest_ionisation_energies": [1.6e-14, 1.7e-14]}, "kT = 10 eV": {"value": 8.7e-14, "with_the_methods'_highest_and_lowest_ionisation_energies": [8.6e-14, 8.7e-14]}}, "on_G₀W₀'s_levels": {"G₀W₀_levels_[binding_eV,kinetic_eV,electrons,make-up]": [[7.1, 41.3, 1, "48% C 2p, 25% O 2p"], [9.3, 51.6, 1, "78% Ir 5d"], [9.7, 53.6, 3, "70% Ir 5d"], [9.9, 53.7, 2, "63% Ir 5d"], [11.4, 58.2, 2, "70% Ir 5d, 28% O 2p"], [15.3, 55.5, 4, "37% O 2p, 24% C 2s"], [16.0, 54.1, 7, "64% O 2p, 29% C 2p"], [16.3, 52.3, 7, "60% O 2p, 33% C 2p"], [16.7, 47.3, 2, "49% O 2p, 36% C 2p"], [17.2, 61.6, 2, "46% O 2p, 23% Ir 5d"], [17.6, 64.0, 2, "59% O 2p"], [19.2, 69.3, 4, "50% O 2p, 22% C 2s"], [19.5, 61.5, 2, "29% C 2s, 26% O 2p"], [20.2, 48.1, 2, "32% C 2s, 23% C 2p"], [35.1, 78.9, 8, "57% O 2s"], [60.8, 60.4, 6, "98% Ir 5p", "DFT's"], [103.9, 46.8, 2, "94% Ir 5s", "DFT's"], [283.7, 435.4, 8, "99% C 1s", "DFT's"], [525.7, 793.7, 8, "100% O 1s", "DFT's"]], "BEB_cross_section_Å²": {"8 eV": 0.112, "10 eV": 0.459, "12 eV": 1.35, "15 eV": 2.68, "20 eV": 5.78, "30 eV": 11.3, "50 eV": 16.3, "70 eV": 17.8, "100 eV": 17.9, "200 eV": 15.1, "500 eV": 9.3, "1000 eV": 5.76}, "its_peak": {"eV": 86, "Å²": 18.1}, "BEB_rate_coefficient_for_Maxwellian_electrons_m³_per_s": {"kT = 2 eV": 7.2e-16, "kT = 3 eV": 4.3e-15, "kT = 5 eV": 2.4e-14, "kT = 10 eV": 1.2e-13}, "agreement": "Its first level, at 7.10 eV, is 1% below ωB97M-V's vertical ionisation energy without its spin–orbit shift. Its peak is 21% above that on Hartree–Fock's levels, and its rate at kT = 3 eV is 44% above theirs."}, "in_ωB97M-V": {"dipole_moment_D": 0.0, "mean_polarisability_Å³": 15.4}, "atoms_in_ωB97X-D3(BJ)_Å": "Ir 0.000 0.000 0.000; C 0.189 1.872 -0.441; O 0.306 2.977 -0.690; C -1.501 0.309 1.177; O -2.393 0.493 1.860; C 1.870 -0.380 -0.305; O 2.969 -0.604 -0.498; C -0.554 -1.800 -0.431; O -0.875 -2.865 -0.674", "run_times": ["ωB97X-D3(BJ) relaxations of a neutral species, with its vibrations, and its single points in four functionals and with spin–orbit coupling, and its ions at that structure, its Hartree–Fock orbitals and its dipole in small fields, in PySCF (9 atoms): 1,609 s on 8 vCPUs (AMD EPYC).", "ωB97X-D3(BJ) single points of a neutral and its cation, with the neutral's Hartree–Fock orbitals and G0W0 levels, in PySCF (9 atoms): 151 s on 8 vCPUs (Intel Xeon)."]}